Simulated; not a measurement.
{"material": "In₀.₁₂₅Ga₀.₈₇₅As₀.₁₈₇₅Sb₀.₈₁₂₅/CdS₀.₇₅Te₀.₂₅ on InAs(110)", "family": "junctions between semiconductors of different families", "design": {"substrate": "InAs", "face": "110", "first": "In0.125Ga0.875As0.1875Sb0.8125", "second": "CdS0.75Te0.25"}, "junction": "In₀.₁₂₅Ga₀.₈₇₅As₀.₁₈₇₅Sb₀.₈₁₂₅/CdS₀.₇₅Te₀.₂₅ on InAs(110)", "substrate": "InAs", "face": "110", "method": "VASP. Each layer is strained to the substrate's lattice and relaxed in r²SCAN+rVV10. Its band edges are HSE06's, plus the shift that spin–orbit coupling gives the valence edge in r²SCAN. A superlattice of the two, relaxed in r²SCAN, lines them up. An alloy's conduction edge is the centre of its lowest unfolded valley. Its valence edge comes from the centre of its cell's three top levels, split again by the standard three-band formula, with its parents' calculated splitting under this strain and the cell's own strength of spin–orbit coupling.", "check_against_measurements": {"summary": "Against 14 measured junctions between families, the barrier for holes missed by 0.38 eV on average and by up to 0.75. Ten have germanium or its tin alloy as one side, six of them from one laboratory, and all ten steps came out too large in size. Only two join a III–V to a II–VI, and both came out about 0.2 eV too small. The other two, with silicon and copper chloride, came out 0.6 eV too small, and silicon-rich layers were left out of these rules after that was seen. Ten were measured on (001), where the offset depends on the interface's make-up, and all were calculated on (110). Barriers for electrons missed by 0.34 on average, their changes were no better than predicting none, and the gaps weren't scored.", "properties": {"barrier for holes": {"bar": "missed, with values 0.38 eV off on average against a bar of 0.34, though its error in a change is 0.17 where predicting no change has 0.49", "least_change_taken_as_resolved": "0.65 eV"}}, "failed": {"barrier for electrons": "an error in a change of 0.34 eV, against a bar of 0.17 and 0.33 for predicting no change"}}, "limits": "The atoms are at rest and the interfaces abrupt. Each layer is taken as coherent and uniform, whether or not it could be grown so. This method's gaps are mostly too small, by up to about 0.3 eV in cubic III–V compounds, 0.5 in cubic II–VI ones and 0.9 in ZnO, so it can close a narrow gap that is really open. Real interfaces between families mix and dope each other, which is left out. Against the centre of the top levels in cells of 256 atoms, in r²SCAN without spin–orbit coupling, an alloy's valence edge was mostly within 0.04 eV, but up to 0.12 too low in alloys of very unlike anions, whose highest, partly localised level lay up to 0.18 above it. The small cell also mixes the valleys, so the conduction edge can lie 0.3 eV above the cell's lowest level, and is then uncertain by about 0.1.", "definition": "A barrier is the step in energy that a carrier meets in passing from the first layer into the second, as the mean of the superlattice's two interfaces. For electrons it is the second layer's conduction edge less the first's, and for holes the first layer's valence edge less the second's.", "barriers_eV": {"HSE06": {"electrons": -0.292, "holes": 1.189}, "HSE06 with spin–orbit coupling": {"electrons": -0.292, "holes": 1.276}}, "alignment_as_calculated": "of type II, with electrons in the second layer and holes in the first, whose edges lie 0.10 eV apart (within the method's error of touching), though its smaller barrier is near enough to zero for the method's error to change the type", "first_layer": {"material": "In0.125Ga0.875As0.1875Sb0.8125", "cell": "one special quasirandom structure of 32 atoms", "unstrained_a_by_Vegards_law_A": 6.076, "mean_strain_in_plane_percent": 0.16, "strain_along_growth_axis_percent": -0.03, "mean_tensile_stress_in_plane_GPa": 0.1, "mean_bond_lengths_A": {"Ga–As": 2.509, "Ga–Sb": 2.645, "In–As": 2.625, "In–Sb": 2.776}, "band_gap_eV": {"HSE06": 0.598, "HSE06 with spin–orbit coupling": 0.394}, "HSE06_valleys_above_conduction_edge_eV": {"Γ": [0.0], "L": [0.41, 0.45, 0.43, 0.43], "Δ": [0.87, 0.87, 0.83], "X": [0.96, 0.95, 0.87]}, "splitting_of_top_two_valence_bands_from_its_parents_under_this_strain_eV": 0.012, "small_cells_own_highest_level_above_the_valence_edge_eV": 0.015, "structure_before_relaxing": {"cell_A": [[8.607, 0.0, 0.0], [0.0, 12.172, 0.0], [0.0, 0.0, 8.584]], "symbols": ["In", "Sb", "Ga", "As", "Ga", "Sb", "Ga", "Sb", "Ga", "Sb", "Ga", "As", "Ga", "Sb", "Ga", "Sb", "Ga", "Sb", "In", "As", "Ga", "Sb", "Ga", "Sb", "Ga", "Sb", "Ga", "Sb", "Ga", "Sb", "Ga", "Sb"], "positions_A": [[0.0, 0.0, 1.073], [0.0, 1.522, 3.219], [2.152, 3.043, 3.219], [2.152, 4.564, 1.073], [0.0, 0.0, 5.365], [0.0, 1.522, 7.511], [2.152, 3.043, 7.511], [2.152, 4.564, 5.365], [0.0, 6.086, 1.073], [0.0, 7.608, 3.219], [2.152, 9.129, 3.219], [2.152, 10.65, 1.073], [0.0, 6.086, 5.365], [0.0, 7.608, 7.511], [2.152, 9.129, 7.511], [2.152, 10.65, 5.365], [4.303, 0.0, 1.073], [4.303, 1.522, 3.219], [6.455, 3.043, 3.219], [6.455, 4.564, 1.073], [4.303, 0.0, 5.365], [4.303, 1.522, 7.511], [6.455, 3.043, 7.511], [6.455, 4.564, 5.365], [4.303, 6.086, 1.073], [4.303, 7.608, 3.219], [6.455, 9.129, 3.219], [6.455, 10.65, 1.073], [4.303, 6.086, 5.365], [4.303, 7.608, 7.511], [6.455, 9.129, 7.511], [6.455, 10.65, 5.365]]}, "structure_after_relaxing": {"cell_A": [[8.607, 0.0, 0.0], [0.0, 12.172, 0.0], [0.0, 0.0, 8.59]], "symbols": ["In", "Sb", "Ga", "As", "Ga", "Sb", "Ga", "Sb", "Ga", "Sb", "Ga", "As", "Ga", "Sb", "Ga", "Sb", "Ga", "Sb", "In", "As", "Ga", "Sb", "Ga", "Sb", "Ga", "Sb", "Ga", "Sb", "Ga", "Sb", "Ga", "Sb"], "positions_A": [[0.107, -0.111, 1.057], [0.099, 1.549, 3.26], [2.172, 3.138, 3.132], [2.153, 4.568, 1.073], [0.018, 0.034, 5.397], [0.004, 1.634, 7.494], [2.166, 3.138, 7.61], [2.167, 4.577, 5.37], [0.013, 5.966, 1.051], [0.018, 7.583, 3.173], [2.174, 9.15, 3.136], [2.244, 10.54, 1.068], [0.041, 6.134, 5.381], [0.033, 7.61, 7.559], [2.174, 9.157, 7.615], [2.151, 10.633, 5.389], [4.191, -0.111, 1.056], [4.2, 1.463, 3.17], [6.433, 3.119, 3.119], [6.453, 4.647, 0.98], [4.283, 0.029, 5.389], [4.284, 1.546, 7.572], [6.43, 3.132, 7.616], [6.445, 4.664, 5.451], [4.291, 5.962, 1.051], [4.291, 7.556, 3.186], [6.441, 9.078, 3.22], [6.366, 10.572, 1.07], [4.268, 6.129, 5.38], [4.276, 7.582, 7.544], [6.441, 9.081, 7.511], [6.454, 10.658, 5.367]]}}, "second_layer": {"material": "CdS0.75Te0.25", "cell": "one special quasirandom structure of 32 atoms", "unstrained_a_by_Vegards_law_A": 6.029, "mean_strain_in_plane_percent": 0.95, "strain_along_growth_axis_percent": -1.07, "mean_tensile_stress_in_plane_GPa": 0.9, "mean_bond_lengths_A": {"Cd–S": 2.567, "Cd–Te": 2.792}, "band_gap_eV": {"HSE06": 1.495, "HSE06 with spin–orbit coupling": 1.378}, "HSE06_valleys_above_conduction_edge_eV": {"Γ": [0.0], "L": [1.69, 1.69, 1.81, 1.81], "X": [2.25, 2.25, 2.17], "Δ": [2.36, 2.36, 2.3]}, "splitting_of_top_two_valence_bands_from_its_parents_under_this_strain_eV": 0.056, "small_cells_own_highest_level_above_the_valence_edge_eV": 0.133, "structure_before_relaxing": {"cell_A": [[8.607, 0.0, 0.0], [0.0, 12.172, 0.0], [0.0, 0.0, 8.478]], "symbols": ["Cd", "S", "Cd", "S", "Cd", "S", "Cd", "S", "Cd", "S", "Cd", "S", "Cd", "Te", "Cd", "S", "Cd", "S", "Cd", "S", "Cd", "Te", "Cd", "Te", "Cd", "S", "Cd", "S", "Cd", "Te", "Cd", "S"], "positions_A": [[0.0, 0.0, 1.06], [0.0, 1.522, 3.179], [2.152, 3.043, 3.179], [2.152, 4.564, 1.06], [0.0, 0.0, 5.299], [0.0, 1.522, 7.418], [2.152, 3.043, 7.418], [2.152, 4.564, 5.299], [0.0, 6.086, 1.06], [0.0, 7.608, 3.179], [2.152, 9.129, 3.179], [2.152, 10.65, 1.06], [0.0, 6.086, 5.299], [0.0, 7.608, 7.418], [2.152, 9.129, 7.418], [2.152, 10.65, 5.299], [4.303, 0.0, 1.06], [4.303, 1.522, 3.179], [6.455, 3.043, 3.179], [6.455, 4.564, 1.06], [4.303, 0.0, 5.299], [4.303, 1.522, 7.418], [6.455, 3.043, 7.418], [6.455, 4.564, 5.299], [4.303, 6.086, 1.06], [4.303, 7.608, 3.179], [6.455, 9.129, 3.179], [6.455, 10.65, 1.06], [4.303, 6.086, 5.299], [4.303, 7.608, 7.418], [6.455, 9.129, 7.418], [6.455, 10.65, 5.299]]}, "structure_after_relaxing": {"cell_A": [[8.607, 0.0, 0.0], [0.0, 12.172, 0.0], [0.0, 0.0, 8.435]], "symbols": ["Cd", "S", "Cd", "S", "Cd", "S", "Cd", "S", "Cd", "S", "Cd", "S", "Cd", "Te", "Cd", "S", "Cd", "S", "Cd", "S", "Cd", "Te", "Cd", "Te", "Cd", "S", "Cd", "S", "Cd", "Te", "Cd", "S"], "positions_A": [[0.014, -0.008, 1.076], [0.029, 1.49, 3.14], [2.145, 2.945, 3.153], [2.128, 4.529, 1.13], [-0.0, 0.034, 5.247], [0.045, 1.474, 7.402], [2.011, 3.156, 7.387], [2.127, 4.511, 5.196], [-0.004, 5.967, 1.219], [0.019, 7.676, 3.119], [2.14, 9.104, 3.148], [2.116, 10.71, 1.154], [0.155, 6.121, 5.109], [0.021, 7.665, 7.419], [2.151, 9.456, 7.384], [2.116, 10.717, 5.17], [4.296, -0.157, 1.205], [4.265, 1.491, 3.136], [6.449, 2.802, 3.042], [6.473, 4.529, 1.15], [4.306, -0.113, 5.111], [4.275, 1.491, 7.397], [6.616, 3.015, 7.54], [6.472, 4.539, 5.213], [4.301, 5.939, 1.198], [4.282, 7.665, 3.123], [6.467, 9.072, 3.164], [6.492, 10.702, 1.149], [4.142, 6.088, 5.128], [4.283, 7.668, 7.419], [6.457, 9.417, 7.369], [6.492, 10.714, 5.168]]}}, "superlattice_before_relaxing": {"cell_A": [[8.607, 0.0, 0.0], [0.0, 12.172, 0.0], [0.0, 0.0, 34.051]], "symbols": ["In", "Sb", "Ga", "As", "Ga", "Sb", "Ga", "Sb", "Ga", "Sb", "Ga", "As", "Ga", "Sb", "Ga", "Sb", "Ga", "Sb", "In", "As", "Ga", "Sb", "Ga", "Sb", "Ga", "Sb", "Ga", "Sb", "Ga", "Sb", "Ga", "Sb", "In", "Sb", "Ga", "As", "Ga", "Sb", "Ga", "Sb", "Ga", "Sb", "Ga", "As", "Ga", "Sb", "Ga", "Sb", "Ga", "Sb", "In", "As", "Ga", "Sb", "Ga", "Sb", "Ga", "Sb", "Ga", "Sb", "Ga", "Sb", "Ga", "Sb", "Cd", "S", "Cd", "S", "Cd", "S", "Cd", "S", "Cd", "S", "Cd", "S", "Cd", "Te", "Cd", "S", "Cd", "S", "Cd", "S", "Cd", "Te", "Cd", "Te", "Cd", "S", "Cd", "S", "Cd", "Te", "Cd", "S", "Cd", "S", "Cd", "S", "Cd", "S", "Cd", "S", "Cd", "S", "Cd", "S", "Cd", "Te", "Cd", "S", "Cd", "S", "Cd", "S", "Cd", "Te", "Cd", "Te", "Cd", "S", "Cd", "S", "Cd", "Te", "Cd", "S"], "positions_A": [[0.107, 12.061, 1.057], [0.099, 1.549, 3.26], [2.172, 3.138, 3.132], [2.153, 4.568, 1.073], [0.018, 0.034, 5.397], [0.004, 1.634, 7.494], [2.166, 3.138, 7.61], [2.167, 4.577, 5.37], [0.013, 5.966, 1.051], [0.018, 7.583, 3.173], [2.174, 9.15, 3.136], [2.244, 10.54, 1.068], [0.041, 6.134, 5.381], [0.033, 7.61, 7.559], [2.174, 9.157, 7.615], [2.151, 10.633, 5.389], [4.191, 12.061, 1.056], [4.2, 1.463, 3.17], [6.433, 3.119, 3.119], [6.453, 4.647, 0.98], [4.283, 0.029, 5.389], [4.284, 1.546, 7.572], [6.43, 3.132, 7.616], [6.445, 4.664, 5.451], [4.291, 5.962, 1.051], [4.291, 7.556, 3.186], [6.441, 9.078, 3.22], [6.366, 10.572, 1.07], [4.268, 6.129, 5.38], [4.276, 7.582, 7.544], [6.441, 9.081, 7.511], [6.454, 10.658, 5.367], [0.107, 12.061, 9.647], [0.099, 1.549, 11.851], [2.172, 3.138, 11.722], [2.153, 4.568, 9.663], [0.018, 0.034, 13.987], [0.004, 1.634, 16.085], [2.166, 3.138, 16.201], [2.167, 4.577, 13.961], [0.013, 5.966, 9.641], [0.018, 7.583, 11.763], [2.174, 9.15, 11.726], [2.244, 10.54, 9.659], [0.041, 6.134, 13.971], [0.033, 7.61, 16.149], [2.174, 9.157, 16.206], [2.151, 10.633, 13.98], [4.191, 12.061, 9.646], [4.2, 1.463, 11.761], [6.433, 3.119, 11.709], [6.453, 4.647, 9.571], [4.283, 0.029, 13.979], [4.284, 1.546, 16.163], [6.43, 3.132, 16.206], [6.445, 4.664, 14.042], [4.291, 5.962, 9.641], [4.291, 7.556, 11.777], [6.441, 9.078, 11.81], [6.366, 10.572, 9.661], [4.268, 6.129, 13.97], [4.276, 7.582, 16.135], [6.441, 9.081, 16.101], [6.454, 10.658, 13.957], [0.014, 12.164, 18.257], [0.029, 1.49, 20.321], [2.145, 2.945, 20.333], [2.128, 4.529, 18.311], [8.607, 0.034, 22.427], [0.045, 1.474, 24.582], [2.011, 3.156, 24.568], [2.127, 4.511, 22.377], [8.603, 5.967, 18.399], [0.019, 7.676, 20.299], [2.14, 9.104, 20.328], [2.116, 10.71, 18.335], [0.155, 6.121, 22.29], [0.021, 7.665, 24.6], [2.151, 9.456, 24.565], [2.116, 10.717, 22.351], [4.296, 12.015, 18.386], [4.265, 1.491, 20.317], [6.449, 2.802, 20.223], [6.473, 4.529, 18.33], [4.306, 12.059, 22.292], [4.275, 1.491, 24.578], [6.616, 3.015, 24.721], [6.472, 4.539, 22.394], [4.301, 5.939, 18.378], [4.282, 7.665, 20.304], [6.467, 9.072, 20.344], [6.492, 10.702, 18.33], [4.142, 6.088, 22.309], [4.283, 7.668, 24.599], [6.457, 9.417, 24.55], [6.492, 10.714, 22.348], [0.014, 12.164, 26.692], [0.029, 1.49, 28.756], [2.145, 2.945, 28.769], [2.128, 4.529, 26.746], [8.607, 0.034, 30.863], [0.045, 1.474, 33.018], [2.011, 3.156, 33.003], [2.127, 4.511, 30.812], [8.603, 5.967, 26.835], [0.019, 7.676, 28.734], [2.14, 9.104, 28.764], [2.116, 10.71, 26.77], [0.155, 6.121, 30.725], [0.021, 7.665, 33.035], [2.151, 9.456, 33.0], [2.116, 10.717, 30.786], [4.296, 12.015, 26.821], [4.265, 1.491, 28.752], [6.449, 2.802, 28.658], [6.473, 4.529, 26.766], [4.306, 12.059, 30.727], [4.275, 1.491, 33.013], [6.616, 3.015, 33.156], [6.472, 4.539, 30.829], [4.301, 5.939, 26.814], [4.282, 7.665, 28.739], [6.467, 9.072, 28.78], [6.492, 10.702, 26.765], [4.142, 6.088, 30.744], [4.283, 7.668, 33.035], [6.457, 9.417, 32.985], [6.492, 10.714, 30.783]]}, "superlattice_after_relaxing": {"cell_A": [[8.607, 0.0, 0.0], [0.0, 12.172, 0.0], [0.0, 0.0, 34.051]], "symbols": ["In", "Sb", "Ga", "As", "Ga", "Sb", "Ga", "Sb", "Ga", "Sb", "Ga", "As", "Ga", "Sb", "Ga", "Sb", "Ga", "Sb", "In", "As", "Ga", "Sb", "Ga", "Sb", "Ga", "Sb", "Ga", "Sb", "Ga", "Sb", "Ga", "Sb", "In", "Sb", "Ga", "As", "Ga", "Sb", "Ga", "Sb", "Ga", "Sb", "Ga", "As", "Ga", "Sb", "Ga", "Sb", "Ga", "Sb", "In", "As", "Ga", "Sb", "Ga", "Sb", "Ga", "Sb", "Ga", "Sb", "Ga", "Sb", "Ga", "Sb", "Cd", "S", "Cd", "S", "Cd", "S", "Cd", "S", "Cd", "S", "Cd", "S", "Cd", "Te", "Cd", "S", "Cd", "S", "Cd", "S", "Cd", "Te", "Cd", "Te", "Cd", "S", "Cd", "S", "Cd", "Te", "Cd", "S", "Cd", "S", "Cd", "S", "Cd", "S", "Cd", "S", "Cd", "S", "Cd", "S", "Cd", "Te", "Cd", "S", "Cd", "S", "Cd", "S", "Cd", "Te", "Cd", "Te", "Cd", "S", "Cd", "S", "Cd", "Te", "Cd", "S"], "positions_A": [[0.098, 12.261, 1.042], [0.095, 1.75, 3.258], [2.167, 3.33, 3.225], [2.132, 4.705, 1.17], [0.019, 0.207, 5.392], [0.007, 1.812, 7.504], [2.167, 3.32, 7.674], [2.174, 4.775, 5.449], [0.014, 6.077, 1.226], [0.019, 7.786, 3.248], [2.164, 9.346, 3.197], [2.222, 10.736, 1.163], [0.044, 6.323, 5.444], [0.033, 7.806, 7.612], [2.174, 9.35, 7.678], [2.157, 10.816, 5.451], [4.189, 12.161, 1.238], [4.208, 1.677, 3.245], [6.438, 3.328, 3.247], [6.482, 4.783, 1.087], [4.285, 0.214, 5.437], [4.287, 1.732, 7.613], [6.434, 3.311, 7.693], [6.445, 4.87, 5.556], [4.295, 6.034, 1.176], [4.3, 7.764, 3.207], [6.459, 9.291, 3.251], [6.376, 10.738, 1.074], [4.273, 6.336, 5.413], [4.277, 7.779, 7.59], [6.443, 9.277, 7.585], [6.452, 10.839, 5.423], [0.105, 12.264, 9.685], [0.109, 1.754, 11.896], [2.175, 3.355, 11.791], [2.153, 4.759, 9.718], [0.028, 0.222, 14.019], [-0.006, 1.67, 16.206], [2.148, 3.183, 16.193], [2.161, 4.779, 14.052], [0.011, 6.149, 9.678], [0.022, 7.769, 11.786], [2.179, 9.33, 11.764], [2.242, 10.739, 9.712], [0.037, 6.349, 13.997], [0.001, 7.783, 16.181], [2.148, 9.284, 16.191], [2.154, 10.818, 14.006], [4.192, 12.25, 9.679], [4.193, 1.667, 11.772], [6.432, 3.309, 11.786], [6.456, 4.827, 9.641], [4.28, 0.218, 13.959], [4.314, 1.686, 16.132], [6.464, 3.213, 16.17], [6.457, 4.87, 14.111], [4.296, 6.145, 9.678], [4.289, 7.725, 11.821], [6.439, 9.25, 11.897], [6.367, 10.762, 9.746], [4.277, 6.343, 14.05], [4.305, 7.799, 16.21], [6.461, 9.309, 16.202], [6.457, 10.863, 14.03], [-0.003, 11.959, 18.241], [0.035, 1.284, 20.325], [2.15, 2.745, 20.25], [2.158, 4.397, 18.233], [8.607, -0.148, 22.431], [0.038, 1.298, 24.562], [2.013, 2.97, 24.508], [2.12, 4.308, 22.301], [8.602, 5.888, 18.203], [0.029, 7.489, 20.241], [2.148, 8.928, 20.27], [2.153, 10.507, 18.204], [0.152, 5.931, 22.23], [0.018, 7.46, 24.552], [2.151, 9.25, 24.501], [2.116, 10.532, 22.292], [4.31, 11.963, 18.142], [4.265, 1.278, 20.231], [6.453, 2.593, 20.098], [6.45, 4.383, 18.211], [4.304, 11.883, 22.234], [4.274, 1.3, 24.533], [6.607, 2.844, 24.632], [6.473, 4.335, 22.275], [4.308, 5.908, 18.236], [4.274, 7.482, 20.301], [6.46, 8.859, 20.318], [6.456, 10.475, 18.255], [4.138, 5.874, 22.276], [4.283, 7.462, 24.557], [6.453, 9.214, 24.475], [6.491, 10.531, 22.287], [0.01, 11.96, 26.649], [0.022, 1.282, 28.709], [2.139, 2.732, 28.704], [2.125, 4.335, 26.694], [8.607, -0.155, 30.83], [0.061, 1.425, 32.915], [2.021, 3.161, 33.067], [2.115, 4.299, 30.739], [8.602, 5.784, 26.808], [0.016, 7.482, 28.727], [2.136, 8.924, 28.727], [2.116, 10.506, 26.713], [0.141, 5.895, 30.705], [0.061, 7.49, 33.015], [2.189, 9.335, 33.026], [2.12, 10.53, 30.763], [4.291, 11.832, 26.789], [4.264, 1.281, 28.746], [6.447, 2.604, 28.588], [6.472, 4.336, 26.699], [4.302, 11.891, 30.766], [4.256, 1.395, 33.048], [6.61, 2.971, 33.242], [6.464, 4.313, 30.774], [4.298, 5.748, 26.779], [4.276, 7.474, 28.709], [6.46, 8.883, 28.694], [6.484, 10.506, 26.684], [4.134, 5.834, 30.664], [4.245, 7.427, 32.961], [6.429, 9.18, 32.855], [6.484, 10.53, 30.691]]}, "run_times": ["r²SCAN+rVV10 relaxation of a strained layer in VASP, 2 runs (32 atoms): 2,392 to 2,533 s each on 16 vCPUs (AMD EPYC, Intel Xeon).", "r²SCAN and HSE06 levels of a strained layer in VASP, 2 runs (32 atoms): 2,288 to 2,388 s each on 16 vCPUs (AMD EPYC, Intel Xeon).", "r²SCAN levels of a strained layer, without and with spin–orbit coupling, in VASP, 2 runs (32 atoms): 797 to 1,116 s each on 16 vCPUs (AMD EPYC).", "r²SCAN relaxation of the superlattice in VASP (128 atoms): 3,882 s on 60 vCPUs (AMD EPYC)."]}